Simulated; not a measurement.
{"formula": "NaCuTiS3", "space_group": "Pnma", "property": "Seebeck coefficient against doping and temperature", "of": {"carriers": "electrons"}, "method": {"name": "Boltzmann equation at a constant relaxation time, on r²SCAN's bands with spin–orbit coupling", "program": "The DFT code and BoltzTraP2 26.3.1", "known_error": "In our tests on 18 doped crystals with gaps under 1 eV in r²SCAN, it missed 76 measured coefficients by 24 μV/K in the median, and nine in ten by under 100. Our checks add no k-points between the lines that a note describes, so a value can occasionally be off by several times what they show, above all where many bands cross near an edge, as in a supercell."}, "notes": ["The undoped values hang on the gap, and the coefficient above all on the assumption that electrons and holes have the same relaxation time.", "Each mass is that of one parabolic band with as many electrons and the same conductivity or Seebeck coefficient. Those are of the electrons alone, and count the undoped crystal's own among them.", "While one sign of carrier conducts, the coefficient depends on how the relaxation time changes with energy, and not on its length. The second set of values has scattering in proportion to the density of states, which in doped crystals missed measurements by more, nearly always falling short, and sometimes had the wrong sign.", "The highest power factor is sought among the dopings of 10¹⁷ to 10²¹ per cm³ that give the coefficient the carriers' own sign, and leave the Fermi level within 0.5 eV of the gap.", "Doping only moves the Fermi level in the static crystal's bands, which is crude at 10²¹ per cm³. Phonon drag and polarons are left out, and whether the crystal can be so doped or so heated isn't calculated.", "The remaining notes are on the crystal's structure and ground state.", "r²SCAN puts Cu's and Ag's filled d levels too high, so such a compound's gap is typically 0.6 to 1.1 eV too narrow, and can close."], "caution": "Some of these results are doubtful; see the notes after them.", "values": {"net_doping_per_cm3": [1e+18, 1e+19, 1e+20, 1e+21], "seebeck_coefficient_microvolt_per_K": {"300 K": [-380, -432, -238, -52], "600 K": [41, -39, -257, -102], "900 K": [30, 16, -112, -129]}, "seebeck_coefficient_with_scattering_by_density_of_states_microvolt_per_K": {"300 K": [-218, -422, -234, -55], "600 K": [128, 58, -233, -88], "900 K": [91, 80, -43, -109]}, "seebeck_coefficient_by_axis_microvolt_per_K": {"a": {"300 K": [-562, -397, -196, 4], "600 K": [-337, -333, -233, -35], "900 K": [-250, -248, -223, -63]}, "b": {"300 K": [-408, -436, -242, -54], "600 K": [12, -69, -265, -105], "900 K": [8, -7, -131, -132]}, "c": {"300 K": [152, -415, -239, -42], "600 K": [290, 264, -120, -91], "900 K": [224, 221, 152, -113]}}, "conductivity_over_relaxation_time_1e18_per_ohm_m_s": {"300 K": [0.027, 0.19, 1.9, 16], "600 K": [0.73, 0.73, 1.8, 15], "900 K": [2.6, 2.6, 2.9, 14]}, "conductivity_over_relaxation_time_by_axis_1e18_per_ohm_m_s": {"a": {"300 K": [0.0058, 0.048, 0.45, 1.7], "600 K": [0.058, 0.072, 0.28, 1.4], "900 K": [0.16, 0.16, 0.27, 1.2]}, "b": {"300 K": [0.07, 0.5, 4.9, 43], "600 K": [1.8, 1.9, 4.8, 41], "900 K": [6.8, 6.8, 7.7, 38]}, "c": {"300 K": [0.0057, 0.021, 0.21, 1.6], "600 K": [0.3, 0.25, 0.23, 1.5], "900 K": [1.0, 0.95, 0.69, 1.4]}}, "undoped_seebeck_coefficient_microvolt_per_K": {"300 K": 94, "600 K": 50, "900 K": 32}, "undoped_seebeck_coefficient_with_scattering_by_density_of_states_microvolt_per_K": {"300 K": 277, "600 K": 135, "900 K": 93}, "undoped_seebeck_coefficient_by_axis_microvolt_per_K": {"a": {"300 K": -546, "600 K": -337, "900 K": -250}, "b": {"300 K": 48, "600 K": 21, "900 K": 10}, "c": {"300 K": 511, "600 K": 292, "900 K": 224}}, "undoped_conductivity_over_relaxation_time_1e18_per_ohm_m_s": {"300 K": 0.021, "600 K": 0.74, "900 K": 2.6}, "undoped_conductivity_over_relaxation_time_by_axis_1e18_per_ohm_m_s": {"a": {"300 K": 0.0025, "600 K": 0.057, "900 K": 0.15}, "b": {"300 K": 0.051, "600 K": 1.8, "900 K": 6.8}, "c": {"300 K": 0.0093, "600 K": 0.3, "900 K": 1.0}}, "undoped_carriers_of_each_sign_per_cm3": {"300 K": 4.6e+17, "600 K": 1.8e+19, "900 K": 7.4e+19}, "fermi_level_above_the_conduction_band_bottom_eV": {"300 K": [-0.13, -0.08, -0.01, 0.11], "600 K": [-0.16, -0.15, -0.07, 0.1], "900 K": [-0.17, -0.17, -0.12, 0.08]}, "conductivity_mass_in_electron_masses": {"300 K": [1.5, 1.5, 1.5, 1.8], "600 K": [1.7, 1.7, 1.7, 1.9], "900 K": [1.9, 1.9, 1.9, 2.1]}, "seebeck_mass_in_electron_masses": {"300 K": [3.0, 3.0, 2.9, 1.7], "600 K": [2.3, 2.3, 2.2, 1.8], "900 K": [2.0, 2.0, 2.0, 1.7]}, "highest_power_factor_over_relaxation_time_1e10_W_per_m_K2_s": {"300 K": 12, "600 K": 19, "900 K": 24}, "doping_at_that_power_factor_per_cm3": {"300 K": 2e+20, "600 K": 4e+20, "900 K": 8e+20}, "seebeck_coefficient_at_that_power_factor_microvolt_per_K": {"300 K": -176, "600 K": -170, "900 K": -148}, "gap_of_these_bands_eV": 0.29}, "structure": {"cell": {"a": 12.886, "b": 3.572, "c": 9.587}, "sites": [["Na", "4c", 0.234, 0.25, 0.0421], ["Cu", "4c", 0.4885, 0.25, 0.5947], ["Ti", "4c", 0.0116, 0.25, 0.3258], ["S", "4c", 0.0948, 0.25, 0.5653], ["S", "4c", 0.3665, 0.25, 0.761], ["S", "4c", 0.401, 0.25, 0.3728]], "relaxed_in": "r²SCAN", "starting_structure": "a calculated one from the Materials Project"}, "ground_state": {"method": "r²SCAN", "program": "dft", "energy_above_hull_meV_per_atom": 0, "magnetic_order": "none"}, "notes_on_the_results": {"notes": ["The undoped crystal's own electrons and holes change the coefficient by 10 μV/K or more up to 10¹⁸ per cm³ at 300 K, up to 10²⁰ at 600 K and up to 10²⁰ at 900 K, and the second set's often at heavier doping and lower temperature too. Those values, of which some even have their sign reversed, hang on the gap, and on giving electrons and holes the same relaxation time. r²SCAN usually makes a gap too narrow. HSE06 gives these bands a gap of 0.96 eV.", "The bands have a gap of 0.29 eV, against a gap of 0.29 eV without spin–orbit coupling.", "The sums count the calculated bands' states within 1.2 eV of the band edges, with BoltzTraP2's limit on the Fermi function's argument (fd._FD_XMAX) set to 60. For the second set, our script finds the mean squared velocity at each energy in bins of 0.005 meV, on up to eight randomly shifted k-meshes.", "BoltzTraP2 interpolated the bands from 486 k-points that symmetry leaves distinct, and misses further points near the edges by about 1 meV. The crystal's lattice planes lie up to 12.9 Å apart, so each k-point near a band edge was put on a line of 16 across the zone, at right angles to those planes. As a check, the sums were repeated with lines of half as many, and with a Fourier series that is smoother from one line to the next, and on a coarser mesh of the interpolated bands, each time with other random shifts. That changes the given tables of Seebeck coefficients and conductivities by 3% or less, with a coefficient's size taken as at least 86 μV/K and at most 500.", "The values without an axis are for grains of all orientations side by side. It can conduct under 5% as well along a and along c as it does at best, so the coefficient there is of little use, and a few carriers of the other sign can set it."]}, "run_times": {"this_property": ["r²SCAN+SOC single point with band energies, 3 runs (24 atoms, 48 k-points): from 23 s (bands at 28 k-points) to 70 s (bands at 56 k-points) on 16 vCPUs, summing to 2.4 min.", "r²SCAN+SOC single point with band energies, 3 runs (24 atoms, 48 k-points): from 2.9 min (bands at 112 k-points) to 3.5 min (bands at 113 k-points) on 16 vCPUs (Intel Xeon), summing to 9.3 min.", "BoltzTraP2, band interpolation and Boltzmann transport, 4 runs (24 atoms, 23 bands): from 16 s (258 irreducible k-points) to 46 s (486 irreducible k-points) on 4 vCPUs (AMD EPYC), summing to 1.8 min.", "Together these used 3.2 vCPU-hours."]}}